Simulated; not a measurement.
{"formula": "CeTiO3Br", "space_group": "C2/m", "property": "refractive index and optical absorption", "method": {"name": "r²SCAN+U by independent particles, moved to HSE06's gap, without excitons, local fields, phonons or spin–orbit coupling", "program": "dft", "known_error": "We have no test on magnets, and in our tests on 54 other crystals with direct gaps over 1.2 eV, it missed the refractive index measured below the gap by 3% on average."}, "notes": ["Spin–orbit coupling, which is left out, splits a partly filled f shell, and may change the gap and this spectrum markedly.", "The onsets share the error of HSE06's gap. We have no test on such magnets, and in our tests on 44 magnetic insulators of 3d metals HSE06 missed the measured gap by 0.7 eV on average.", "Coordinates of k are in the reciprocal axes of the conventional cell.", "The remaining notes are on the crystal's structure and ground state.", "In our tests on UO₂, CeO₂ and CeF₃, the gap in r²SCAN+U was about 1 to 3 eV too narrow (against the measured gaps in Chen and Kaltsoyannis, J. Phys. Chem. C 126, 11426, 2022; Lukens et al., Chemical Science, 2023; and Itoh et al., Journal of Luminescence, 2009).", "r²SCAN+U can choose the wrong magnetic order, or give one to a crystal that really has none."], "caution": "Some of these results are doubtful; see the notes after them.", "values": {"refractive_index_at_long_wavelengths": 2.02, "electronic_permittivity": 4.08, "refractive_index_at_589_nm": 2.07, "refractive_index_at_589_nm_by_polarisation": {"at 51° from c": 2.04, "along b": 2.05, "at 35° from a": 2.13}, "birefringence_at_long_wavelengths": 0.068, "birefringence_at_589_nm": 0.084, "abbe_number": null, "onset_of_direct_absorption_at_1_per_μm_eV": 2.63, "onset_above_band_gap_eV": 0.05, "onset_of_direct_absorption_at_10_per_μm_eV": 5.59, "direct_absorption_at_589_nm_per_μm": 0, "efficiency_of_an_ideal_solar_cell_0.5_μm_thick_by_direct_absorption_percent": 6.7}, "structure": {"cell": {"a": 9.847, "b": 4.016, "c": 10.891, "beta": 105.89}, "sites": [["Ce", "4i", 0.2222, 0, 0.2224], ["Ti", "4i", 0.3766, 0, 0.5579], ["O", "4i", 0.1695, 0, 0.4452], ["O", "4i", 0.344, 0, 0.7193], ["O", "4i", 0.4263, 0, 0.3884], ["Br", "4i", 0.1091, 0, 0.8997]], "relaxed_in": "r²SCAN+U (U = 1 eV on Ce and 1.4 eV on Ti)", "starting_structure": "a calculated one, made by putting other elements into a structure from the Materials Project or the Crystallography Open Database and relaxing it with the learned potential PET-OMat"}, "ground_state": {"method": "r²SCAN+U", "program": "dft", "energy_above_hull_meV_per_atom": 15, "magnetic_order": "ferromagnetic", "kind_of_order_is_decided_in_this_method": false}, "notes_on_the_results": {"notes": ["Every transition is moved up by 1.62 eV, which makes the least direct gap 2.62 eV, as in HSE06. The band gap in HSE06 is 2.58 eV, and without phonons nothing is absorbed between the two.", "The transition across r²SCAN+U's least direct gap, at the zone-boundary point k = (1, 0, −0.5), is forbidden or nearly so: its Kane energy 2|p|²/m is under 0.01 eV. No transition at that point up to 3.0 eV higher has a mean Kane energy of 1 eV.", "Some polarisation reaches 1 per μm at 2.62 eV, but from 3.88 to 4.30 eV none does, and only at 5.58 eV do they all. The first polarisation lies at 33° from c and the last at 37° from a, 78° apart. In between, the strongest absorption falls back to 0.00 per μm, at 4.08 eV.", "Up to 10 eV, the mean ε₂, smoothed by 0.1 eV, has peaks of 4.5 at 6.2 eV and 6.3 at 9.7 eV.", "The mean index rises by 0.0610 from 656 to 486 nm, for an Abbe number of 17.6, which doesn't count, since the crystal absorbs at or near those wavelengths.", "Sunlight (AM1.5G) offers 5.3 mA/cm² above the band gap of 2.58 eV, of which a film 500 nm thick on a mirror, with no reflection at its front, absorbs 3.2. With only the radiative loss of a perfect absorber with that gap, a film's efficiency would be 6.7%. That is as uncertain as the absorption near the edge.", "The shift exceeds the gap that it corrects, so the strength of the absorption near the edge is uncertain. Where that absorption is strong, the index is uncertain too, even at long wavelengths. In a magnet one shift for all transitions is crude, and those within an ion's own shell, which colour many such crystals, are missing. r²SCAN+U misplaces the f levels of Ce, so the transitions from or to them are unreliable.", "A weaker band lies below the main absorption, and the onset at 1 per μm may be either's.", "The remaining notes are on the crystal's structure and ground state.", "The magnetic order is undecided, since the lowest states are too close to rank with confidence."]}, "run_times": {"this_property": ["HSE06 single point with band energies (12 atoms, 50 k-points, bands at 5 k-points, spin-polarised): 9.1 min on 16 vCPUs (Intel Xeon).", "r²SCAN+U single point with independent-particle optics, 2 runs (12 atoms, 200 k-points, spin-polarised): 77 s (1 k-point for the optics, 51 empty bands) and 8.9 min (76 empty bands, k·p interpolation between the k-points) on 16 vCPUs (Intel Xeon).", "Together these used 5.1 vCPU-hours."]}}